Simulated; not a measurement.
{"property": "hyperfine couplings of a paramagnetic defect, as ESR and ENDOR would see them", "host": "wurtzite ZnO", "formula": "ZnO", "defect": "In on a site of Zn next to N on a site of O", "symbol": "In_Zn–N_O", "charge": 1, "spin_S": "1/2", "method": "Every coupling is calculated by DFT, and not measured, in the plane-wave PAW program VASP 6.6.1 (a patched build), with the tensors as in Szász, Hornos, Marsman and Gali (Phys. Rev. B 88, 075202). Each is under its method's name: the screened hybrid HSE06; DD-PBE0, an unscreened hybrid with a share of 1/ε∞ = 0.229 of exact exchange (with ε∞ from r²SCAN in our DFT code); the meta-GGA r²SCAN; or the GGA PBEsol. With less exact exchange a trapped carrier tends to spread further. The cell has 140 sites, on r²SCAN's lattice from our DFT code, with the Γ point alone, a cutoff of 400 eV and the PAW files In_d, N, O and Zn_GW. The starting structure and the spin came from an earlier search over sites, shapes and spins, in r²SCAN and HSE06 in our DFT code. HSE06 relaxed it at that spin, aiming at forces under 0.05 eV/Å. Each method was then made self-consistent at that one structure and spin, from HSE06's orbitals. To show the one k-point's error, which is probably smaller in the hybrids, PBEsol was also run on a 2×2×2 Monkhorst–Pack mesh. The contact term includes VASP's perturbative term for the core's polarisation at N and O, which VASP finds with a GGA's potential in every method. It leaves out the frozen core's polarisation at In and Zn. The calculation is scalar-relativistic, with no spin–orbit coupling, and so has no g shift and no orbital term. It has no vibrations either. Nuclear spins, moments and abundances are from EasySpin's table, after Stone (IAEA INDC(NDS)-0658 and 0650). For Zn the quadrupole moment is from Stone's later table (INDC(NDS)-0833).", "lab_check": "For nuclei other than transition-metal guests' own, the method passed its check against 73 measured couplings of 45 centres: HSE06's median error in a coupling's size was 7%, with 65 within 30%. DD-PBE0's was 7%, r²SCAN's 10% and PBEsol's 19%. HSE06's median error in 16 measured quadrupole couplings' sizes was 8%, and 58 of 71 centres had the point group of their source's model. Signs weren't checked, and many of the measured values were read from abstracts or from others' tables. Another 8 measured centres have no finished calculation.", "known_error": "In tests in HSE06 on a few centres, the largest coupling of the atom with the most spin changed by up to 7% in a cell twice as large (5 centres, in SiC, AlN, Si₃N₄ and HfO₂), by up to 3% with a higher cutoff and finer grids (9 centres), and by under 1% when relaxed further (10). In the first two of those tests, weaker couplings changed by up to 11% and 6%. All of those were at the Γ point. For five more centres in smaller cells of InGaZnO₄, In₂O₃ and ZnO, three of them at a mean-value point, the higher cutoff and finer grids changed none by over 4%. In narrower gaps the spin reaches further, and the errors are larger: for Se⁺ in Si, in PBEsol, 512 sites on a mesh changed the nearest Si's coupling by about 20%, and a weaker one by over a factor of two. Each PAW file was tested on a few small radicals or free ions, against all-electron X2C in PySCF in the same functional, with the coupling's operator by our own code. Each isotope below has VASP's error in a for the worst test with s-like spin, and for the worst with pure p or d spin, whose a comes from polarisation alone, where there was such a test. Those errors are percentages of the all-electron HSE06 value, and a positive one lies on the side away from zero. With p or d spin, much of r²SCAN's and PBEsol's difference from HSE06 in a is this error in the core's treatment, so b and the atoms' spins compare the functionals more fairly. The field gradients weren't tested in that way. Quadrupole couplings of B, Zn, Ga, Ge and In may be somewhat off. Searching 61 defects again, with three times the random moves, found a lower state at 7 of their 183 stable charges (4%).", "definitions": "Couplings are for H = S·A·I, with the state's whole spin S, and include the sign of the isotope's magnetic moment. The isotropic part a is the contact term. The axial part b is half of the dipolar principal value of largest size, so an axial tensor has a + 2b along its axis and a − b across it. At g = 2, 28.0 MHz splits a line by 1 mT. Vzz is the electric field gradient's principal value of largest size, and η is |Vxx − Vyy|/|Vzz|. In the methods other than HSE06, b and Vzz are from the principal values whose axes lie nearest to HSE06's. An atom's spin is the net spin, in electrons, of all the space that is nearer to it than to any other atom, so a vacancy's is shared among its neighbours. The parts by angular momentum are those within its PAW sphere, which misses much of a diffuse orbital and can take in some of a neighbour's. Places are in Å from the defect's middle. They and the axes are in the Cartesian frame of the primitive cell below. A small v is a vacancy.", "notes": ["The a of Zn is rough here, as it leaves out the core's polarisation. VASP's term for that is 16% of it in PBEsol."], "structure_in_HSE06": {"in_words": "One N lies on a 4-fold site of O, with 3 Zn at 1.98 to 2.12 Å and 1 In at 2.07 Å. One In lies on a 4-fold site of Zn, with 3 O at 2.05 to 2.07 Å and 1 N at 2.07 Å. Those two atoms are 2.07 Å apart.", "atoms_as_element_x_y_z_spin": ["N 0.00 -0.99 -0.29 0.70", "In 0.00 0.99 0.29 0.00", "Zn 1.68 -1.87 0.29 0.02", "Zn -1.69 -1.87 0.27 0.02", "O 1.69 1.98 -0.32 0.00", "O -1.69 1.98 -0.32 0.00", "O 0.00 1.01 2.36 0.01", "Zn -0.02 -0.95 -2.41 0.06"]}, "spin_on_all_atoms_by_element": {"HSE06": {"In": 0.0, "N": 0.7, "O": 0.19, "Zn": 0.11}, "DD-PBE0": {"In": 0.0, "N": 0.69, "O": 0.2, "Zn": 0.11}, "r²SCAN": {"In": 0.0, "N": 0.59, "O": 0.28, "Zn": 0.14}, "PBEsol": {"In": 0.0, "N": 0.42, "O": 0.4, "Zn": 0.18}, "PBEsol on the mesh": {"In": 0.0, "N": 0.45, "O": 0.37, "Zn": 0.18}}, "isotopes": {"¹¹⁵In": {"I": "9/2", "γ/2π_MHz/T": 9.386, "Q_barn": 0.77, "natural_abundance_percent": 95.71, "tests_on_radicals": {"with s-like spin": {"all_electron_a_in_HSE06_MHz": 3007, "VASP's_error_percent": {"HSE06": -3, "r²SCAN": 0, "PBEsol": 1}}, "with pure p spin": {"all_electron_a_in_HSE06_MHz": -489, "VASP's_error_percent": {"HSE06": -3, "r²SCAN": 2, "PBEsol": -2}}, "VASP's_error_in_b_in_HSE06_percent": 0}}, "¹⁴N": {"I": "1", "γ/2π_MHz/T": 3.078, "Q_barn": 0.02044, "natural_abundance_percent": 99.632, "tests_on_radicals": {"with s-like spin": {"all_electron_a_in_HSE06_MHz": 127, "VASP's_error_percent": {"HSE06": 2, "r²SCAN": 13, "PBEsol": 5}}, "with pure p spin": {"all_electron_a_in_HSE06_MHz": 26.2, "VASP's_error_percent": {"HSE06": 6, "r²SCAN": 67, "PBEsol": 22}}, "VASP's_error_in_b_in_HSE06_percent": 3}}, "⁶⁷Zn": {"I": "5/2", "γ/2π_MHz/T": 2.669, "Q_barn": 0.122, "natural_abundance_percent": 4.1, "tests_on_radicals": {"with s-like spin": {"all_electron_a_in_HSE06_MHz": 577, "VASP's_error_percent": {"HSE06": -2, "r²SCAN": -1, "PBEsol": 0}}, "VASP's_error_in_b_in_HSE06_percent": 3}}, "¹⁷O": {"I": "5/2", "γ/2π_MHz/T": -5.774, "Q_barn": -0.0256, "natural_abundance_percent": 0.038, "tests_on_radicals": {"with s-like spin": {"all_electron_a_in_HSE06_MHz": -275, "VASP's_error_percent": {"HSE06": 3, "r²SCAN": 15, "PBEsol": 6}}, "with pure p spin": {"all_electron_a_in_HSE06_MHz": -58.8, "VASP's_error_percent": {"HSE06": 5, "r²SCAN": 69, "PBEsol": 19}}, "VASP's_error_in_b_in_HSE06_percent": 2}}}, "about_the_shells": "No symmetry was imposed on the runs. The approximate point group has those of the crystal's operations that keep the nearby atoms within 0.07 Å (0.2 Å in a flexible network, if its bonds match), and the main spins and their couplings within 15%, in HSE06 or on a mesh if one was run. Spins and tensors are averaged over it, since the supercell and its k-point often have less symmetry than the defect. Where they split like nuclei by more than that, the group found is too low. A shell is the nuclei of one element that lie about as far from the defect's middle and whose principal values match within about 5% of the largest, by symmetry or by chance. Its values are their mean, and its place, neighbours and axis are those of one of them. Only the defect's own atoms, those with the most spin and the most strongly coupled are given, and none that lies nearly as close to the defect's image in the next cell. The values are for one frozen structure, whose spin can be gathered on fewer atoms than ESR finds. A real centre that hops or tunnels between like distortions shows their average, and one on another of the host's sites may differ.", "approximate_point_group": "C1", "shells": [{"nucleus": "¹¹⁵In", "count": 1, "role": "the defect's own", "place_Å": "0.00 0.99 0.29", "from_the_nearest_atom_with_the_most_spin_Å": 2.07, "neighbours": "3 O at 2.05 to 2.07 Å and 1 N at 2.07 Å", "spin_on_each_atom": {"HSE06": -0.004, "DD-PBE0": -0.004, "r²SCAN": -0.004, "PBEsol": -0.002, "PBEsol on the mesh": -0.002}, "spin_in_its_sphere_in_HSE06": {"s": -0.008, "p": -0.007, "d": 0.006}, "isotropic_a_MHz": {"HSE06": -221, "DD-PBE0": -216, "r²SCAN": -199, "PBEsol": -167, "PBEsol on the mesh": -167}, "axial_b_MHz": {"HSE06": 3.91, "DD-PBE0": 3.82, "r²SCAN": 3.43, "PBEsol": 2.75, "PBEsol on the mesh": 2.63}, "principal_values_in_HSE06_MHz": [-227, -223, -213], "axis_of_b_in_HSE06": "-0.09 -0.30 0.95", "quadrupole_coupling_eQVzz/h_MHz": {"HSE06": -162, "DD-PBE0": -162, "r²SCAN": -163, "PBEsol": -165, "PBEsol on the mesh": -163}, "η_in_HSE06": 0.52}, {"nucleus": "¹⁴N", "count": 1, "role": "the defect's own and the one with the most spin in HSE06", "place_Å": "0.00 -0.99 -0.29", "neighbours": "3 Zn at 1.98 to 2.12 Å and 1 In at 2.07 Å", "spin_on_each_atom": {"HSE06": 0.703, "DD-PBE0": 0.694, "r²SCAN": 0.59, "PBEsol": 0.425, "PBEsol on the mesh": 0.447}, "spin_in_its_sphere_in_HSE06": {"s": 0.016, "p": 0.459}, "isotropic_a_MHz": {"HSE06": 18.7, "DD-PBE0": 18.0, "r²SCAN": 37.9, "PBEsol": 11.5, "PBEsol on the mesh": 12.0}, "core's_part_of_a_in_HSE06_MHz": -33.2, "axial_b_MHz": {"HSE06": 32.2, "DD-PBE0": 31.9, "r²SCAN": 27.8, "PBEsol": 19.3, "PBEsol on the mesh": 19.7}, "principal_values_in_HSE06_MHz": [83.0, -13.8, -13.1], "axis_of_b_in_HSE06": "-0.08 -0.25 0.96", "quadrupole_coupling_eQVzz/h_MHz": {"HSE06": 5.27, "DD-PBE0": 5.21, "r²SCAN": 4.29, "PBEsol": 2.82, "PBEsol on the mesh": 2.9}, "η_in_HSE06": 0.3}, {"nucleus": "⁶⁷Zn", "count": 1, "place_Å": "-0.02 -0.95 -2.41", "from_the_nearest_atom_with_the_most_spin_Å": 2.12, "neighbours": "3 O at 1.93 to 1.96 Å and 1 N at 2.12 Å", "spin_on_each_atom": {"HSE06": 0.064, "DD-PBE0": 0.065, "r²SCAN": 0.062, "PBEsol": 0.056, "PBEsol on the mesh": 0.059}, "spin_in_its_sphere_in_HSE06": {"s": -0.005, "p": 0.027, "d": 0.04}, "isotropic_a_MHz": {"HSE06": -27.8, "DD-PBE0": -28.5, "r²SCAN": -34.2, "PBEsol": -15.2, "PBEsol on the mesh": -15.8}, "axial_b_MHz": {"HSE06": 10.2, "DD-PBE0": 10.3, "r²SCAN": 9.73, "PBEsol": 7.89, "PBEsol on the mesh": 8.29}, "principal_values_in_HSE06_MHz": [-38.2, -37.8, -7.32], "axis_of_b_in_HSE06": "0.01 0.03 1.00", "quadrupole_coupling_eQVzz/h_MHz": {"HSE06": 29.4, "DD-PBE0": 29.4, "r²SCAN": 26.8, "PBEsol": 22.0, "PBEsol on the mesh": 22.8}, "η_in_HSE06": 0.26}, {"nucleus": "¹⁷O", "count": 1, "place_Å": "-1.62 -1.81 2.25", "from_the_nearest_atom_with_the_most_spin_Å": 3.12, "neighbours": "4 Zn at 1.97 to 1.99 Å", "spin_on_each_atom": {"HSE06": 0.042, "DD-PBE0": 0.043, "r²SCAN": 0.053, "PBEsol": 0.056, "PBEsol on the mesh": 0.055}, "spin_in_its_sphere_in_HSE06": {"s": 0.002, "p": 0.039}, "isotropic_a_MHz": {"HSE06": -10.8, "DD-PBE0": -10.4, "r²SCAN": -12.0, "PBEsol": -7.58, "PBEsol on the mesh": -6.83}, "core's_part_of_a_in_HSE06_MHz": 6.36, "axial_b_MHz": {"HSE06": -7.52, "DD-PBE0": -7.65, "r²SCAN": -9.19, "PBEsol": -9.17, "PBEsol on the mesh": -8.94}, "principal_values_in_HSE06_MHz": [-25.9, -3.32, -3.28], "axis_of_b_in_HSE06": "-0.44 -0.23 0.87", "quadrupole_coupling_eQVzz/h_MHz": {"HSE06": -0.53, "DD-PBE0": -0.54, "r²SCAN": -0.67, "PBEsol": -0.63, "PBEsol on the mesh": -0.59}, "η_in_HSE06": 0.82}, {"nucleus": "¹⁷O", "count": 1, "place_Å": "0.00 0.96 -2.81", "from_the_nearest_atom_with_the_most_spin_Å": 3.19, "neighbours": "4 Zn at 1.96 to 2.05 Å", "spin_on_each_atom": {"HSE06": 0.043, "DD-PBE0": 0.044, "r²SCAN": 0.049, "PBEsol": 0.049, "PBEsol on the mesh": 0.049}, "spin_in_its_sphere_in_HSE06": {"s": 0.001, "p": 0.04}, "isotropic_a_MHz": {"HSE06": -7.65, "DD-PBE0": -7.19, "r²SCAN": -8.21, "PBEsol": -3.55, "PBEsol on the mesh": -3.77}, "core's_part_of_a_in_HSE06_MHz": 6.63, "axial_b_MHz": {"HSE06": -7.79, "DD-PBE0": -7.91, "r²SCAN": -8.62, "PBEsol": -8.21, "PBEsol on the mesh": -8.11}, "principal_values_in_HSE06_MHz": [-23.2, 0.15, 0.12], "axis_of_b_in_HSE06": "0.00 -0.65 0.76", "quadrupole_coupling_eQVzz/h_MHz": {"HSE06": -0.86, "DD-PBE0": -0.87, "r²SCAN": -0.82, "PBEsol": -0.7, "PBEsol on the mesh": -0.71}, "η_in_HSE06": 0.14}, {"nucleus": "⁶⁷Zn", "count": 1, "place_Å": "1.68 -1.87 0.29", "from_the_nearest_atom_with_the_most_spin_Å": 1.98, "neighbours": "3 O at 1.96 to 1.99 Å and 1 N at 1.98 Å", "spin_on_each_atom": {"HSE06": 0.017, "DD-PBE0": 0.018, "r²SCAN": 0.023, "PBEsol": 0.024, "PBEsol on the mesh": 0.026}, "spin_in_its_sphere_in_HSE06": {"s": -0.004, "p": -0.001, "d": 0.021}, "isotropic_a_MHz": {"HSE06": -16.6, "DD-PBE0": -16.5, "r²SCAN": -18.6, "PBEsol": -12.1, "PBEsol on the mesh": -13.3}, "axial_b_MHz": {"HSE06": -2.69, "DD-PBE0": -2.76, "r²SCAN": -3.32, "PBEsol": -3.13, "PBEsol on the mesh": -3.24}, "principal_values_in_HSE06_MHz": [-22.0, -16.5, -11.4], "quadrupole_coupling_eQVzz/h_MHz": {"HSE06": 6.87, "DD-PBE0": 6.95, "r²SCAN": 7.77, "PBEsol": 8.24, "PBEsol on the mesh": 7.77}, "η_in_HSE06": 0.45}, {"nucleus": "⁶⁷Zn", "count": 1, "place_Å": "-1.69 -1.87 0.27", "from_the_nearest_atom_with_the_most_spin_Å": 1.99, "neighbours": "3 O at 1.95 to 1.99 Å and 1 N at 1.99 Å", "spin_on_each_atom": {"HSE06": 0.024, "DD-PBE0": 0.024, "r²SCAN": 0.031, "PBEsol": 0.034, "PBEsol on the mesh": 0.034}, "spin_in_its_sphere_in_HSE06": {"s": -0.003, "p": 0.004, "d": 0.024}, "isotropic_a_MHz": {"HSE06": -14.1, "DD-PBE0": -14.1, "r²SCAN": -17.4, "PBEsol": -9.09, "PBEsol on the mesh": -11.1}, "axial_b_MHz": {"HSE06": 3.73, "DD-PBE0": 3.77, "r²SCAN": 4.18, "PBEsol": 4.0, "PBEsol on the mesh": 4.08}, "principal_values_in_HSE06_MHz": [-20.5, -15.2, -6.67], "axis_of_b_in_HSE06": "0.92 0.38 -0.04", "quadrupole_coupling_eQVzz/h_MHz": {"HSE06": -6.84, "DD-PBE0": -6.9, "r²SCAN": -7.48, "PBEsol": -6.69, "PBEsol on the mesh": -6.76}, "η_in_HSE06": 0.8}, {"nucleus": "¹⁷O", "count": 1, "place_Å": "1.62 -1.81 2.27", "from_the_nearest_atom_with_the_most_spin_Å": 3.14, "neighbours": "4 Zn at 1.97 to 1.99 Å", "spin_on_each_atom": {"HSE06": 0.033, "DD-PBE0": 0.034, "r²SCAN": 0.041, "PBEsol": 0.042, "PBEsol on the mesh": 0.043}, "spin_in_its_sphere_in_HSE06": {"s": 0.001, "p": 0.03}, "isotropic_a_MHz": {"HSE06": -8.21, "DD-PBE0": -7.89, "r²SCAN": -8.99, "PBEsol": -5.35, "PBEsol on the mesh": -4.86}, "core's_part_of_a_in_HSE06_MHz": 4.95, "axial_b_MHz": {"HSE06": -5.95, "DD-PBE0": -6.07, "r²SCAN": -7.26, "PBEsol": -6.9, "PBEsol on the mesh": -7.03}, "principal_values_in_HSE06_MHz": [-20.1, -2.29, -2.24], "axis_of_b_in_HSE06": "0.43 -0.21 0.88", "quadrupole_coupling_eQVzz/h_MHz": {"HSE06": 0.34, "DD-PBE0": 0.34, "r²SCAN": 0.37, "PBEsol": 0.33, "PBEsol on the mesh": 0.32}, "η_in_HSE06": 0.85}], "agreement_between_methods": {"about": "Each is against HSE06. The overlap is 1 − Σ|s − s′|/Σ(|s| + |s′|) over all atoms, and is 1 where their spins are the same. The counts and the mean are over the shells above that have a principal value of 5 MHz or more in HSE06, and the mean is of the changes' sizes, in the principal value whose axis lies nearest to that of HSE06's largest. DD-PBE0 has nearly HSE06's share of exact exchange in this host, so their agreement is little test.", "DD-PBE0": {"overlap_of_the_atoms'_spins": 0.99, "shells_with_the_same_sign_of_a": "8 of 8", "same_strongest_shell": true, "mean_change_in_the_largest_principal_value_percent": 1}, "r²SCAN": {"overlap_of_the_atoms'_spins": 0.89, "shells_with_the_same_sign_of_a": "8 of 8", "same_strongest_shell": true, "mean_change_in_the_largest_principal_value_percent": 15}, "PBEsol": {"overlap_of_the_atoms'_spins": 0.72, "shells_with_the_same_sign_of_a": "8 of 8", "same_strongest_shell": true, "mean_change_in_the_largest_principal_value_percent": 19}}, "host_crystal": {"space_group": "P6_3mc", "primitive_cell_Å": ["3.2354 0.0000 0.0000", "-1.6177 2.8020 0.0000", "0.0000 0.0000 5.2115"], "supercell_matrix": [[2, 4, -1], [1, -3, -1], [-4, -3, -1]], "nearest_image_Å": 12.4}, "run_times": ["a rough start in PBEsol or PBEsol+U, an HSE06 relaxation, and the couplings in HSE06 and then in the three other methods, and in PBEsol on a mesh, in VASP (140 atoms): 3,123 s on 32 vCPUs (Intel Xeon)."]}